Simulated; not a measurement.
{"formula": "SbF5", "space_group": "C2/c", "property": "surface energy and band edges", "of": {"face": "(5 1 0)", "termination": "F (out of 5 F), with 2 F (out of 5 F) at 0.53 Å, 3 F (out of 5 F) at 1.60 Å, 2 Sb at 1.82 Å, 4 F (out of 5 F) at 2.12 Å and 5 F at 3.19 Å beneath it as cut"}, "method": {"name": "r²SCAN+rVV10 on a slab, with HSE06 for the band edges that are marked so", "program": "dft", "known_error": "In our tests on ten faces, ionisation energies were on average 0.4 eV off in HSE06 and 0.8 in r²SCAN, and up to 1.1 and 1.7 too low (MgO), and seven faces' affinities 0.3 and 0.4 eV off on average, and up to 0.9 and 1.2; the surface energy is untested."}, "notes": ["Layers, chains or molecules can stay where the learned potential left them, with forces under the limit, so the outer atoms' moves are unsure.", "The cut isn't flat, but goes round some atoms.", "The cut breaks no bond between nearest neighbours.", "The slab is bare and stoichiometric. A learned potential (PET-OMat) chose its cut and starting positions, from which r²SCAN+rVV10 relaxed it, with its middle held. A reconstruction may have been missed.", "The values leave out spin–orbit coupling.", "The remaining notes are on the crystal's structure and ground state.", "The gap of a halide in r²SCAN+rVV10 is typically 25 to 35% too narrow, by our tests."], "caution": "The crystal's structure or ground state is in some doubt; see the notes after the results.", "structure": {"cell": {"a": 9.496, "b": 4.891, "c": 7.557, "beta": 113.87}, "sites": [["Sb", "4a", 0, 0, 0], ["F", "4e", 0, 0.1543, 0.25], ["F", "8f", 0.0925, 0.314, 0.959], ["F", "8f", 0.1924, 0.1523, 0.6382]], "relaxed_in": "r²SCAN+rVV10", "starting_structure": "a calculated one from the Alexandria database", "slab": {"atoms": 132, "thickness_A": 18.0, "surface_cell": {"a": 7.56, "b": 13.12, "gamma": 81.6}}}, "values": {"surface_energy_J_per_m2": 0.16, "ionisation_energy_eV": 10.99, "electron_affinity_eV": 6.2, "ionisation_energy_hse06_eV": 12.22, "electron_affinity_hse06_eV": 5.91, "gap_at_face_eV": 4.79, "tensile_surface_stress_averaged_over_directions_N_per_m": 0.0, "outer_atoms_move_out_from_slab_middle_A": {"F": 0.01}}, "ground_state": {"method": "r²SCAN+rVV10", "program": "dft", "energy_above_hull_meV_per_atom": 0, "magnetic_order": "none"}, "notes_on_the_results": {"notes": ["The remaining notes are on the crystal's structure and ground state.", "The crystal's relaxation moved far from the starting structure."]}, "run_times": {"this_property": ["The learned potential PET-OMat, first guess at the structure, which DFT may not use (12 atoms): 9 s on 4 vCPUs (Intel Xeon).", "The learned potential PET-OMat, screening and relaxations of candidate slabs, 3 runs (at most 128 atoms): from 51 s (1 face) to 9.6 min (18 faces) on 16 vCPUs (AMD EPYC), summing to 12 min.", "r²SCAN+rVV10 relaxation in a fixed cell, 6 runs (cell with vacuum): from 11 s (36 atoms, 12 k-points, 4 steps) to 1.7 min (132 atoms, 6 k-points, 4 steps) on 16 vCPUs (Intel Xeon), summing to 4.2 min.", "r²SCAN+rVV10 single point, 8 runs (cell with vacuum): from 7 s (36 atoms, 6 k-points) to 74 s (132 atoms, 6 k-points) on 16 vCPUs (Intel Xeon), summing to 4.1 min.", "r²SCAN+rVV10 single point, 4 runs: from 9 s (12 atoms, 72 k-points) to 22 s (36 atoms, 6 k-points, cell with vacuum) on 4 vCPUs (Intel Xeon), summing to 53 s.", "r²SCAN+rVV10 single point with band energies, 3 runs (cell with vacuum): from 56 s (60 atoms, 15 k-points, bands at 22 k-points) to 2.2 min (132 atoms, 6 k-points, bands at 17 k-points) on 16 vCPUs (Intel Xeon), summing to 4.3 min.", "r²SCAN+rVV10 single point with band energies, 2 runs (12 atoms, bands at 1 k-point): 6 s (30 k-points) and 7 s (60 k-points) on 4 vCPUs (Intel Xeon).", "HSE06 single point with band energies (12 atoms, 30 k-points, bands at 1 k-point): 12 s on 16 vCPUs (AMD EPYC).", "HSE06 single point, 3 runs (cell with vacuum): from 41 s (36 atoms, 6 k-points) to 95 s (84 atoms, 2 k-points) on 16 vCPUs (Intel Xeon), summing to 3.0 min.", "Together these used 7.5 vCPU-hours.", "These runs were for 3 cuts of its faces together."]}}